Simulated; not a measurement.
{"formula": "HfTi2Sb", "space_group": "Cmcm", "property": "phonon-limited electrical resistivity", "method": {"name": "An attempt at harmonic phonons and their coupling to each spin's electrons by linear response in PBEsol, without spin–orbit coupling", "program": "dft", "known_error": "It leaves out magnons and disorder of the spins, and in our tests it gave 0.24 to 0.79 times the measured resistivities of seven magnets that are ordered at 300 K, and Fe's current a polarisation of 21%, against 77% measured in a film (arXiv:2412.20531)."}, "notes": ["It's in PBEsol since we don't run r²SCAN's linear response on magnets."], "caution": "The crystal's structure or ground state is in some doubt; see the notes after the results.", "structure": {"cell": {"a": 3.923, "b": 20.227, "c": 3.957}, "sites": [["Hf", "4c", 0, 0.1991, 0.25], ["Ti", "4c", 0, 0.5541, 0.25], ["Ti", "4c", 0, 0.9466, 0.25], ["Sb", "4c", 0, 0.3431, 0.25]], "relaxed_in": "r²SCAN", "starting_structure": "a calculated one from the Alexandria database"}, "values": {"resistivity_300K_microohm_cm": null}, "ground_state": {"method": "r²SCAN", "program": "dft", "energy_above_hull_meV_per_atom": 0, "magnetic_order": "antiferromagnetic"}, "notes_on_the_results": {"notes": ["No value is given. PBEsol loses its moments, so the response would be of another state than the ground state's. Either state may be the real one.", "The remaining notes are on the crystal's structure and ground state.", "Only some starts reach its moments, and DFT often gives such a metal moments that the real one lacks, so this one's may not be real."]}, "run_times": {"this_property": ["PBEsol single point, 2 runs (16 atoms): 30 s (30 k-points, spin-polarised) and 63 s (308 k-points) on 4 vCPUs (Intel Xeon).", "PBEsol single point (16 atoms, 308 k-points, spin-polarised): 46 s on 16 vCPUs (Intel Xeon).", "PBEsol relaxation (16 atoms, 128 k-points, 6 steps): 30 s on 16 vCPUs (Intel Xeon).", "Together these used 26 vCPU-minutes."]}}